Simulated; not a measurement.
{"formula": "CaTaNb2O8", "space_group": "Cmmm", "property": "magnetic ordering temperature, exchange couplings and magnons", "method": {"name": "r²SCAN linear response, with a classical Monte Carlo", "program": "The DFT code and UppASD 6.0.2"}, "notes": ["These values belong to the calculated collinear order, which may well not be the real one, and another order would have others.", "The spins are turned slightly, with all the electrons free to relax, and the energy is mapped on E = −Σ J e·e over pairs of unit vectors, so a positive J favours parallel spins.", "The model leaves out anisotropy, which can hold a collinear order against a small gain.", "The Curie–Weiss temperature is much rougher than an ordering temperature, and can have the wrong sign where couplings compete.", "A coupling's neighbours are the number of such pairs that an atom of its first site has, on average.", "The values leave out spin–orbit coupling.", "The remaining notes are on the crystal's structure and ground state.", "Without a U, r²SCAN can turn an insulating oxide or halide with moments into a metal.", "r²SCAN can give a metal moments that are too large, or that the real one lacks, and can choose the wrong order."], "caution": "Some of these results are doubtful; see the notes after them.", "values": {"curie_temperature_K": null, "mean_field_temperature_K": null, "curie_weiss_temperature_K": 297, "model_keeps_the_order": false, "magnon_bandwidth_meV": null, "mean_spins_with_what_they_induce_μB": {"Nb": 0.5}, "chief_couplings": [{"pair": "Nb–Nb", "distance_Å": 3.17, "neighbours": 1, "J_meV": 73.6}, {"pair": "Nb–Nb", "distance_Å": 3.23, "neighbours": 1, "J_meV": 12.3}, {"pair": "Nb–Nb", "distance_Å": 5.77, "neighbours": 4, "J_meV": 0.09}, {"pair": "Nb–Nb", "distance_Å": 6.39, "neighbours": 2, "J_meV": -1.7}, {"pair": "Nb–Nb", "distance_Å": 6.93, "neighbours": 2, "J_meV": -1.6}, {"pair": "Nb–Nb", "distance_Å": 7.62, "neighbours": 2, "J_meV": -1.4}]}, "structure": {"cell": {"a": 6.715, "b": 6.934, "c": 6.393}, "sites": [["Ca", "2a", 0, 0, 0], ["Ta", "2d", 0, 0, 0.5], ["Nb", "4l", 0, 0.5, 0.2523], ["O", "4i", 0, 0.3267, 0], ["O", "4j", 0, 0.2904, 0.5], ["O", "8o", 0.2082, 0, 0.2829]], "relaxed_in": "r²SCAN", "starting_structure": "a calculated one from the Alexandria database"}, "ground_state": {"method": "r²SCAN", "program": "dft", "energy_above_hull_meV_per_atom": 83, "magnetic_order": "ferromagnetic", "kind_of_order_is_decided_in_this_method": false}, "notes_on_the_results": {"notes": ["No d or f shell in it has a moment of over 0.25 μB, so the model takes the atoms with the largest moments for its spins. Such moments needn't act as rigid spins, so its temperatures may be far off.", "An oxide or a halide without a gap is often a false metal, whose couplings can be far from the real crystal's.", "In this calculation it is a metal.", "All of one atom's couplings add up to: Nb +76.7 meV. The model fades them out between 12 and 24 Å, and each sum is of the faded ones, though the chief couplings are given whole.", "Cooled in UppASD, the model ends in a spiral with a period of about 14 Å, 6.0 meV per spin below this order. That gain is 13.5% of the cooled state's energy. In that state the Nb–Nb pairs at 6.93 Å that are parallel in this order have a mean cosine of −1.00, and the Nb–Nb pairs at 7.62 Å that are parallel in this order have a mean cosine of −1.00.", "In a classical Monte Carlo (UppASD) the cooled state orders at 53 K, against 343 K in mean field. Since that state isn't the collinear order that was calculated, neither of its temperatures is given as a value. Moments this small change their size as they turn, which the model leaves out, so the temperatures may be wrong by a factor of two or more.", "The response is on a k-mesh of 800 points, with a smearing of 0.1 eV. The DFT code warned that this smearing is too wide for a gap on that mesh, so the couplings may be far from those at 0 K.", "A metal's distant couplings converge slowly. In our test on 142 metals of up to 16 atoms, by the force theorem, a k-mesh 1.5 times as fine, with the couplings faded out by 36 Å, changed the mean-field temperature by a median 1%. It changed those stiffnesses and magnon speeds that we would give as values by a median 3%, and one in ten by over 14%, and it reversed the order's stability against small turns in 9 of the metals.", "The remaining notes are on the crystal's structure and ground state.", "The magnetic order is undecided, since the lowest states are too close to rank with confidence."]}, "run_times": {"this_property": ["r²SCAN single point (12 atoms, 96 k-points, spin-polarised, light settings): 9 s on 4 vCPUs (AMD EPYC).", "r²SCAN single point with exchange couplings (12 atoms, 800 k-points, spin-polarised): 5.0 min on 8 vCPUs (Intel Xeon).", "UppASD, classical Heisenberg Monte Carlo temperature scan with the model's ground state (2 spins and 770 couplings per cell, supercells of some thousands of spins): 3.9 min on 2 vCPUs (Intel Xeon).", "Together these used 48 vCPU-minutes."]}}